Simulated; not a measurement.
{"formula": "La2AuGa3", "space_group": "Pmm2", "property": "relaxed structure and formation energy", "method": {"name": "r²SCAN", "program": "our DFT code", "known_error": "On alloys and other crystals with few anions or none in our tests, it missed measured formation enthalpies by 0.05 eV per atom and volumes by 1.5% on average. Its competing phases and elements may have used any of our builds. Put on one zero, their energies agreed within 0.13 meV per atom in nine of ten, but about one magnetic run in fifty ended in another state."}, "notes": ["The values with spin–orbit coupling rest on a further run, with no atom moved. All the others leave it out. In our tests on six compounds, our DFT code and VASP differed by 0.01 eV per atom on average in the coupling's effect on the formation energy.", "The hull is built from a list of measured and predicted phases of these elements, in the same method. Most of those were relaxed by a learned potential and then loosely by DFT, which in a few left the potential's cell as it was.", "In our tests the cohesive energies of 22 transition metals missed by 0.4 eV per atom on average, and a compound carries its elements' errors in proportion.", "The states at the Fermi level are averaged over about 0.1 eV.", "A label such as La1 counts that element's sites, in the structure's order.", "The formation energy is relative to double hcp La, fcc Au and α-Ga.", "Our list of phases has no other structure of this formula, so none was compared."], "values": {"formation_energy_eV_per_atom": -0.812, "energy_above_hull_meV_per_atom": 51, "cohesive_energy_eV_per_atom": 4.11, "band_gap_eV": 0.0, "states_at_fermi_level_per_eV_per_atom": 0.65, "unenhanced_sommerfeld_coefficient_mJ_per_K2_per_mol_of_atoms": 1.53, "density_g_per_cm3": 7.81, "volume_Å3_per_atom": 24.23, "magnetic_order": "none", "formation_energy_with_spin_orbit_eV_per_atom": -0.827, "band_gap_with_spin_orbit_eV": 0.0, "states_at_fermi_level_with_spin_orbit_per_eV_per_atom": 0.64, "dimensions_of_bonding": 3, "is_polar": true, "nearest_neighbours_Å": {"Ga–Ga": 2.5, "Au–Ga": 2.56, "La–Ga": 3.31, "La–Au": 3.33}, "neighbours": {"La1": "10 Ga (4 at 3.31 and 6 at 3.32 Å) and 2 Au at 3.39 Å", "La2": "4 Au at 3.33 Å and 8 Ga (4 at 3.34, 2 at 3.36 and 2 at 3.42 Å)", "Au": "3 Ga (2 at 2.56 and 1 at 2.59 Å) and 6 La (4 at 3.33 and 2 at 3.39 Å)", "Ga1": "2 Ga at 2.51 Å, 1 Au at 2.59 Å and 6 La (2 at 3.32 and 4 at 3.34 Å)", "Ga2": "1 Ga at 2.50 Å, 2 Au at 2.56 Å and 6 La (4 at 3.31 and 2 at 3.42 Å)", "Ga3": "3 Ga (1 at 2.50 and 2 at 2.51 Å) and 6 La (4 at 3.32 and 2 at 3.36 Å)"}, "lowest_mixture_of_other_formulas": [{"formula": "LaGa2", "space_group": "P6/mmm", "share_of_atoms": 0.5, "formation_energy_eV_per_atom": -0.819, "structure_is_from": "the Materials Project"}, {"formula": "LaAuGa", "space_group": "Imm2", "share_of_atoms": 0.5, "formation_energy_eV_per_atom": -0.905, "structure_is_from": "Alexandria"}], "energy_above_that_mixture_meV_per_atom": 51}, "structure": {"cell": {"a": 4.339, "b": 4.344, "c": 7.713}, "sites": [["La", "1a", 0, 0, 0], ["La", "1b", 0, 0.5, 0.5044], ["Au", "1c", 0.5, 0, 0.3381], ["Ga", "1c", 0.5, 0, 0.6737], ["Ga", "1d", 0.5, 0.5, 0.1617], ["Ga", "1d", 0.5, 0.5, 0.8377]], "relaxed_in": "r²SCAN", "before_relaxation": {"source": "a calculated one from the Alexandria database", "space_group": "Pmm2", "cell": {"a": 3.943, "b": 4.581, "c": 7.931}, "sites": [["La", "1a", 0, 0, 0], ["La", "1b", 0, 0.5, 0.4962], ["Au", "1c", 0.5, 0, 0.3317], ["Ga", "1c", 0.5, 0, 0.6675], ["Ga", "1d", 0.5, 0.5, 0.1615], ["Ga", "1d", 0.5, 0.5, 0.8326]]}}, "notes_on_the_results": {"notes": ["DFT reaches this structure both by itself and after a learned potential has taken the relaxation's first steps. No distortion of lower symmetry was looked for, except any that an order of spins or orbitals brings, so the crystal may be unstable against one.", "No lower state came from starting with parallel or opposed spins."]}, "run_times": {"relaxation_and_ground_state": ["The learned potential PET-MAD, first guess at the structure, which DFT may not use (6 atoms): 11 s on 4 vCPUs (AMD EPYC).", "Our DFT code, r²SCAN single point, 12 runs: from 8 s (6 atoms, 224 k-points, light settings) to 47 s (12 atoms, 108 k-points, spin-polarised, light settings) on 4 vCPUs (AMD EPYC), summing to 4.6 min.", "Our DFT code, r²SCAN single point (12 atoms, 108 k-points, spin-polarised, light settings): 22 s on 16 vCPUs (AMD EPYC).", "Our DFT code, r²SCAN relaxation, 3 runs (6 atoms): from 22 s (100 k-points, 7 steps) to 30 s (280 k-points, 6 steps) on 4 vCPUs (AMD EPYC), summing to 76 s.", "Our DFT code, r²SCAN relaxation (6 atoms, 630 k-points, 5 steps): 20 s on 16 vCPUs (AMD EPYC).", "Our DFT code, r²SCAN single point with band energies (6 atoms, 294 k-points, bands at 282 k-points): 10 s on 16 vCPUs (AMD EPYC).", "Our DFT code, r²SCAN single point with density of states (6 atoms, 128 k-points, 1,024-point k-mesh for the density of states): 25 s on 4 vCPUs (AMD EPYC).", "Our DFT code, r²SCAN+SOC single point with density of states (6 atoms, 128 k-points, 1,024-point k-mesh for the density of states): 27 s on 16 vCPUs (AMD EPYC).", "Together these used 47 vCPU-minutes."]}}